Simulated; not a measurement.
{"formula": "Ag2SO4", "space_group": "Fddd", "property": "point defect", "of": {"defect": "Yb on Ag's site"}, "method": {"name": "r²SCAN supercell at one k-point, searched from several starting structures in PBEsol, corrected for its size, and set against HSE06's band edges", "program": "VASP 6.6.1, with our DFT code for the band edges and the permittivity, and pydefect 0.10.1 for the correction", "known_error": "Levels of a 4f shell weren't checked against measurement, but in r²SCAN Eu's lay 1.1 and 2.9 eV nearer the valence band, in two crystals, than an empirical model of spectra puts them; formation energies were 0.5 eV off for Schottky and Frenkel pairs, nearly all in halides, and a like calculation of neutral oxygen vacancies was 0.8 eV off."}, "notes": ["Charges from +2 to −1 were calculated, in a supercell of 56 atoms whose images lie 10.0 Å apart. There, at one mean-value k-point, away from Γ, VASP relaxed twelve defect structures with PBEsol, and then, with r²SCAN, the best at each charge that the defect held. A relaxation stops, often at its first step in the second functional, once it is predicted to gain under 4 meV more in the first or 8 meV in the second, and that gain is counted. One that runs out of steps may have up to 50 meV left. The size correction (after Kumagai and Oba) uses a static permittivity of 6.1 to 15.6 by axis.", "Only the nearest neighbours are listed, so longer bonds may be left out.", "The remaining notes are on the crystal's structure and ground state.", "r²SCAN puts Cu's and Ag's filled d levels too high, so such a compound's gap is typically 0.8 to 1.5 eV too narrow, and can close."], "caution": "Some of these results are doubtful; see the notes after them.", "values": {"stable_charges": null, "transition_levels": null, "formation_energy_with_fermi_level_at_valence_band_top_eV": null, "formation_energy_with_fermi_level_in_mid_gap_eV": null}, "structure": {"origin_choice": 2, "cell": {"a": 5.573, "b": 10.963, "c": 12.541}, "sites": [["Ag", "16f", 0.125, 0.4263, 0.125], ["S", "8a", 0.125, 0.125, 0.125], ["O", "32h", 0.0267, 0.2955, 0.4436]], "relaxed_in": "r²SCAN", "starting_structure": "a measured one from the Crystallography Open Database"}, "ground_state": {"method": "r²SCAN", "program": "our DFT code", "energy_above_hull_meV_per_atom": 0, "magnetic_order": "none"}, "notes_on_the_results": {"notes": ["The band edges are HSE06's, by our DFT code, 3.0 eV apart. Aligned by the mean electrostatic potential, HSE06's valence-band top lies 0.88 eV below r²SCAN's, and its conduction-band bottom 0.49 eV above r²SCAN's, whose gap is 1.64 eV with the supercell's settings. Unless it is said below, a deep level stays put while those edges move, so its depth changes by that edge's shift.", "The defect's levels aren't settled, since at a charge of 0 a run didn't finish or didn't settle.", "The study goes on without counting those runs of the defect, so none of the numbers below is settled. That leaves no calculated state at a charge of 0, though one there may be stable. It may lie far lower, so any formation energy below may be far too high, and any charge beyond those that were calculated is a guess. As the Fermi level rises through the gap, the defect's charge goes from +2 to +1, then 0. (+2/+1) lies 1.51 eV above the valence-band top and 1.50 eV below the conduction-band bottom. (+1/0) isn't settled: at a charge of 0, a state that holds its electron may be missing. It isn't known whether the defect can turn negative.", "At a charge of +1, it has 6 O at 2.32 to 2.47 Å, where Ag had 6 O at 2.36 to 2.71 Å. At a charge of +2, with one unpaired electron and 75% of the atoms' spin on one Yb, it has 6 O at 2.26 to 2.37 Å, where Ag had 6 O at 2.36 to 2.71 Å.", "Formation energy, not settled: 2.74 eV with the Fermi level in mid-gap (−0.27 eV at the valence-band top and 4.18 eV or less at the conduction-band bottom), under the conditions of growth that favour the defect most, with chemical potentials, counted from the elements at 0 K, of −9.00 eV for Yb and −0.30 eV for Ag, in equilibrium with solid Ag₃SO₄ from our own calculations and solid Yb₂(SO₄)₃ (structure by analogy). Where the energy is below zero, the defect would form until it had moved the Fermi level.", "At a charge of +1 the defect can capture a hole from the valence-band top, which frees 1.51 eV. Its luminescence isn't settled, since its levels aren't, so these numbers are only for information. The atoms then move, by 1.7 amu^½ Å in mass-weighted distance, and give 0.45 eV to phonons, so the emission peaks at 1.06 eV. Of that relaxation, 0.32 eV is the correction for the cell's size, mostly for the ions' polarisation beyond it. The motion and its forces are only those within the cell. By the forces that set off that motion, the phonons' mean energy is 63 meV, and so the Huang–Rhys factor is 7.2. That makes the band 0.40 eV wide at half its height in the cold, and 0.43 eV at 300 K. The two states' parabolas cross 0.62 eV up, which is the classical barrier to capture without light. Any error in HSE06's gap passes into these energies.", "At a charge of +1 and 0 at least one starting structure didn't settle, or rearranged the whole cell, and is left out. Where Yb has a partly filled d or f shell, its levels are less sure, since r²SCAN misplaces such a shell. Spin–orbit coupling is left out, though it is strong in the f shell of Yb. Not every starting structure settled in the search for a distortion that traps an electron at a charge of +1, so a lower state at a charge of 0 may have been missed.", "These further numbers aren't settled. With a calculated band mass of 0.47 free-electron masses, a hydrogen-like model would bind the electron at a charge of 0 by roughly 0.063 eV.", "The remaining notes are on the crystal's structure and ground state.", "Its cell's b ends 7% longer than in the measured structure from which it began, which is beyond the usual error."]}, "run_times": {"this_property": ["Our DFT code, r²SCAN single point (14 atoms, 4×4×4 k-mesh): 10 s on 4 vCPUs (AMD EPYC).", "Our DFT code, HSE06 single point with band energies (14 atoms, 4×4×4 k-mesh, bands at 1 k-point): 40 s on 16 vCPUs (AMD EPYC).", "Our DFT code, r²SCAN single point with band energies (14 atoms, 162 k-points, bands at 4 k-points): 15 s on 4 vCPUs (AMD EPYC).", "Our DFT code, r²SCAN DFPT Γ-point phonons, permittivity and Born charges with their ground state (14 atoms, 96 k-points, further k-points of its own for the field's response): 38 s on 16 vCPUs (AMD EPYC).", "pydefect, finite-size charge corrections, 14 runs: 2 to 3 s each on 4 vCPUs, summing to 31 s.", "Its runs, timed or not, include those on the perfect crystal, and any on an element, but not those behind its hull of competing phases."]}}